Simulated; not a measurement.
{"formula": "Cs2HgCd2Se4", "space_group": "C2/m", "property": "electric field gradients and quadrupole couplings", "method": {"name": "r²SCAN+rVV10", "program": "dft", "known_error": "These runs use's own PAW data, which differ from the ground state's."}, "notes": ["The gradients are for atoms at rest. Vzz is the tensor's principal value of largest size. A coupling is the size of eQVzz/h, for the isotope's tabulated quadrupole moment Q (Stone, IAEA, INDC(NDS)-0833, 2021). A site's number counts its element's sites in the structure's order.", "Spin–orbit coupling is left out, which can move the gradients at and beside Hg. In our tests it moved some heavy elements' by next to nothing, and Bi's in Bi₂Se₃ by over half.", "We haven't compared a gradient at Hg with measurement, so the known error doesn't cover it.", "The remaining notes are on the crystal's structure and ground state.", "Without spin–orbit coupling, a narrow gap in r²SCAN+rVV10 of a compound of Sb, Te, Hg or Tl can be too wide as well as too narrow."], "caution": "Some of these results are doubtful; see the notes after them.", "values": {"sites": {"Cs": {"Vzz_1e21_V_per_m2": 4.69, "asymmetry": 0.65, "isotope": "133Cs", "quadrupole_coupling_size_MHz": 0.389, "highest_NQR_line_MHz": 0.08}, "Hg": {"Vzz_1e21_V_per_m2": 45.2, "asymmetry": 0.11, "Vzz_axis": "at 90° to its shortest bond (to Se)", "isotope": "201Hg", "quadrupole_coupling_size_MHz": 423, "highest_NQR_line_MHz": 212}, "Cd": {"Vzz_1e21_V_per_m2": 5.54, "asymmetry": 0.85}, "Se1": {"Vzz_1e21_V_per_m2": 3.47, "asymmetry": 0.79}, "Se2": {"Vzz_1e21_V_per_m2": -8.11, "asymmetry": 0.96}}}, "structure": {"cell": {"a": 17.39, "b": 4.199, "c": 8.07, "beta": 107.07}, "sites": [["Cs", "4i", 0.1229, 0, 0.5318], ["Hg", "2a", 0, 0, 0], ["Cd", "4i", 0.3299, 0, 0.0088], ["Se", "4i", 0.2193, 0, 0.1963], ["Se", "4i", 0.4785, 0, 0.2136]], "relaxed_in": "r²SCAN+rVV10", "starting_structure": "a calculated one from the Alexandria database"}, "ground_state": {"method": "r²SCAN+rVV10", "program": "dft", "energy_above_hull_meV_per_atom": 45, "magnetic_order": "none"}, "notes_on_the_results": {"notes": ["Where the asymmetry is near 1, Vzz's sign and axis say little."]}, "run_times": {"this_property": ["r²SCAN+rVV10 single point with electric field gradients (9 atoms, 160 k-points): 54 s on 4 vCPUs (Intel Xeon)."]}}